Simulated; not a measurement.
{"formula": "BaTe2F10", "space_group": "C2/c", "property": "point defect", "of": {"defect": "interstitial H"}, "method": {"name": "HSE06 supercell at one k-point, with the atoms held where r²SCAN+rVV10 left them after a search in PBEsol, and corrected for its size", "program": "VASP 6.6.1, with our DFT code for the band gap and the permittivities, and pydefect 0.10.1 for the correction", "known_error": "Hydrogen's levels were 0.09 eV from measured ones on average in eight semiconductors, though in wide gaps it came out deep where a shallow state is also seen."}, "notes": ["Charges from +1 to −1 were calculated, in a supercell of 78 atoms whose images lie 10.0 Å apart. There, at one mean-value k-point, away from Γ, VASP relaxed twelve defect structures with PBEsol, and then, with r²SCAN+rVV10, the best at each charge that the defect held. A relaxation stops, often at its first step in the second functional, once it is predicted to gain under 4 meV more in the first or 8 meV in the second, and that gain is counted. One that runs out of steps may have up to 50 meV left. The size correction (after Kumagai and Oba) uses a static permittivity of 6.4 to 10.0 by axis.", "Only its likeliest places were calculated, so a lower one may have been missed. Only the nearest neighbours are listed, so longer bonds may be left out.", "The remaining notes are on the crystal's structure and ground state.", "The gap of a halide in r²SCAN+rVV10 is typically 25 to 35% too narrow, by our tests."], "caution": "Some of these results are doubtful; see the notes after them.", "structure": {"cell": {"a": 17.112, "b": 4.816, "c": 9.992, "beta": 111.54}, "sites": [["Ba", "4e", 0, 0.04, 0.25], ["Te", "8f", 0.1606, 0.452, 0.5642], ["F", "8f", 0.061, 0.2538, 0.555], ["F", "8f", 0.0737, 0.4389, 0.8695], ["F", "8f", 0.1094, 0.2747, 0.1522], ["F", "8f", 0.1676, 0.0968, 0.4625], ["F", "8f", 0.2024, 0.2612, 0.7485]], "relaxed_in": "r²SCAN+rVV10", "starting_structure": "a calculated one from the Materials Project"}, "values": {"host_band_gap_eV": 6.56, "stable_charges": [1, -1], "transition_levels": [{"charges": "+1/-1", "above_valence_band_eV": 4.1, "below_conduction_band_eV": 2.46}]}, "ground_state": {"method": "r²SCAN+rVV10", "program": "our DFT code", "energy_above_hull_meV_per_atom": 0, "magnetic_order": "none"}, "notes_on_the_results": {"notes": ["VASP then ran HSE06 on three of the defect's structures and on the perfect cell, with the atoms held. Those are the states that were stable in r²SCAN or might become so, and the hybrid hasn't tested any other charge. The valence-band top is the perfect cell's highest level, moved by r²SCAN's step from its k-point to the true top, and the gap of 6.6 eV is HSE06's by our DFT code. These values leave out spin–orbit coupling, which narrows the ground state's gap by 0.10 eV.", "As the Fermi level rises through the gap, the defect's charge goes from +1 to −1. (+1/−1) lies 4.10 eV above the valence-band top and 2.46 eV below the conduction-band bottom. It takes more than one electron at once (negative U), and there the charge 0 lies 0.20 eV higher.", "Counting from the valence-band top, the study from r²SCAN+rVV10's energies, in the same gap, has (+1/−1) at 3.91 eV.", "At a charge of +1, it has 2 F at 1.10 to 1.19 Å. At a charge of −1, it has 1 Te at 1.70 Å, and one F atom has moved 1.0 Å away from it.", "HSE06 often makes so wide a gap too narrow, by a few tenths of an eV or, in the widest, by over 2 eV, so levels may lie further from one edge or both than is given, and one just inside the true gap may be missed."]}, "run_times": {"this_property": ["Our DFT code, r²SCAN single point (26 atoms, 30 k-points): 13 s on 4 vCPUs (AMD EPYC).", "Our DFT code, r²SCAN single point (26 atoms, 108 k-points): 18 s on 16 vCPUs (AMD EPYC).", "Our DFT code, r²SCAN single point with band energies, 3 runs (26 atoms, 30 k-points): from 12 s (bands at 33 k-points) to 14 s (bands at 67 k-points) on 16 vCPUs (AMD EPYC), summing to 39 s.", "Our DFT code, HSE06 single point with band energies (26 atoms, 16 k-points, bands at 4 k-points): 2.2 min on 16 vCPUs (AMD EPYC).", "Our DFT code, r²SCAN single point with band energies (26 atoms, 60 k-points, bands at 4 k-points): 23 s on 4 vCPUs (Intel Xeon 6975P-C).", "Our DFT code, r²SCAN DFPT Γ-point phonons, permittivity and Born charges with their ground state (26 atoms, 30 k-points, further k-points of its own for the field's response): 77 s on 16 vCPUs (AMD EPYC).", "pydefect, finite-size charge corrections, 14 runs: 2 to 4 s each on 4 vCPUs, summing to 41 s.", "Its runs, timed or not, include those on the perfect crystal, and the semilocal search for the defect's structures."]}}